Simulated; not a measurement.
{"formula": "Pr2Co2SiC", "space_group": "Immm", "property": "plasma frequency and Fermi velocity", "method": {"name": "r²SCAN", "program": "Our DFT code and BoltzTraP2 26.3.1", "known_error": "In our tests on 28 metals, its plasma frequencies missed the measured ones by 13% in the median and were mostly too high, most of all in the magnets Fe and FeSn, at 1.7 and 2.6 times the measured."}, "notes": ["BoltzTraP2 interpolated the bands from 746 irreducible k-points. The sums over the Fermi surface are at 300 K, without spin–orbit coupling, averaged over magnetic domains. The plasma frequency is Drude's, unscreened. All electrons are taken to have one mean free path λ, which isn't calculated. Correlations that make electrons heavier are left out.", "These are the figures of the magnetic order that is given, and can change much with that order.", "The remaining notes are on the crystal's structure and ground state.", "Pr is calculated as trivalent, with its 4f electrons held in the core, so their moment and levels are left out. Its PAW file is pslibrary's, regenerated with an added f projector that was set by agreement with VASP.", "r²SCAN can give a metal moments that are too large, or that the real one lacks, and can choose the wrong order."], "structure": {"cell": {"a": 3.918, "b": 6.055, "c": 9.14}, "sites": [["Pr", "4i", 0, 0, 0.3095], ["Co", "4g", 0, 0.2066, 0], ["Si", "2b", 0, 0.5, 0.5], ["C", "2d", 0.5, 0, 0.5]], "relaxed_in": "r²SCAN", "starting_structure": "a measured one from the Crystallography Open Database"}, "values": {"plasma_frequency_eV": 1.82, "rms_fermi_velocity_1e5_m_per_s": 2.55, "resistivity_times_mean_free_path_1e-16_ohm_m2": 41.8, "lowest_plasma_frequency_eV": 1.42, "highest_plasma_frequency_eV": 2.36, "resistivity_times_mean_free_path_along_best_axis_1e-16_ohm_m2": 30.8, "resistivity_times_mean_free_path_along_worst_axis_1e-16_ohm_m2": 54.1}, "ground_state": {"method": "r²SCAN", "program": "our DFT code", "energy_above_hull_meV_per_atom": 0, "magnetic_order_without_4f_moments": "antiferromagnetic"}, "notes_on_the_results": {"notes": ["The plasma frequency is 2.36 eV along a, 1.52 along b and 1.42 along c, with a root mean square of 1.82. On their own k-mesh, these sums have 0.35 states per eV and atom at the Fermi level.", "The resistivity times λ is 30.8 × 10⁻¹⁶ Ω m² along a, 48.2 along b and 54.1 along c, with a harmonic mean of 41.8."]}, "run_times": {"this_property": ["Our DFT code, r²SCAN single point with band energies, 6 runs (12 atoms, 512 k-points, spin-polarised): from 44 s (bands at 373 k-points) to 64 s (bands at 320 k-points) on 16 vCPUs (AMD EPYC), summing to 5.4 min.", "BoltzTraP2, band interpolation and Boltzmann transport, 3 runs (12 atoms, 14 bands): from 4 s (114 irreducible k-points) to 12 s (746 irreducible k-points) on 4 vCPUs (AMD EPYC), summing to 20 s.", "Together these used 88 vCPU-minutes."]}}